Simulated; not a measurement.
{"formula": "Mg5Pd6Sn", "space_group": "Cmmm", "property": "plasma frequency and Fermi velocity", "method": {"name": "r²SCAN", "program": "The DFT code and BoltzTraP2 26.3.1", "known_error": "In our tests on 28 metals, its plasma frequencies missed the measured ones by 13% in the median and were mostly too high, most of all in the magnets Fe and FeSn, at 1.7 and 2.6 times the measured."}, "notes": ["BoltzTraP2 interpolated the bands from 6072 irreducible k-points. The sums over the Fermi surface are at 300 K, without spin–orbit coupling. The plasma frequency is Drude's, unscreened. All electrons are taken to have one mean free path λ, which isn't calculated. Correlations that make electrons heavier are left out."], "structure": {"cell": {"a": 4.547, "b": 13.636, "c": 6.218}, "sites": [["Mg", "2a", 0, 0, 0], ["Mg", "4i", 0, 0.3329, 0], ["Mg", "4j", 0, 0.3314, 0.5], ["Pd", "4l", 0, 0.5, 0.249], ["Pd", "8n", 0, 0.167, 0.2501], ["Sn", "2d", 0, 0, 0.5]], "relaxed_in": "r²SCAN", "starting_structure": "a calculated one from the Alexandria database"}, "values": {"plasma_frequency_eV": 6.07, "rms_fermi_velocity_1e5_m_per_s": 7.82, "resistivity_times_mean_free_path_1e-16_ohm_m2": 11.1, "lowest_plasma_frequency_eV": 5.34, "highest_plasma_frequency_eV": 6.46, "resistivity_times_mean_free_path_along_best_axis_1e-16_ohm_m2": 10.2, "resistivity_times_mean_free_path_along_worst_axis_1e-16_ohm_m2": 12.6}, "ground_state": {"method": "r²SCAN", "program": "dft", "energy_above_hull_meV_per_atom": 3, "magnetic_order": "none"}, "notes_on_the_results": {"notes": ["The plasma frequency is 6.46 eV along a, 6.36 along b and 5.34 along c, with a root mean square of 6.07. On their own k-mesh, these sums have 0.37 states per eV and atom at the Fermi level.", "The resistivity times λ is 10.2 × 10⁻¹⁶ Ω m² along a, 10.8 along b and 12.6 along c, with a harmonic mean of 11.1.", "The remaining notes are on the crystal's structure and ground state.", "The crystal's relaxation began in space group P2/m with 12 atoms in the primitive cell, and ended within 0.03 Å of the higher symmetry of space group Cmmm."]}, "run_times": {"this_property": ["r²SCAN single point with band energies, 16 runs (12 atoms, 216 k-points): from 15 s (bands at 304 k-points) to 36 s (bands at 1,012 k-points) on 16 vCPUs (AMD EPYC), summing to 6.5 min.", "BoltzTraP2, band interpolation and Boltzmann transport, 4 runs (12 atoms, 7 bands): from 8 s (123 irreducible k-points) to 31 s (2,220 irreducible k-points) on 4 vCPUs (AMD EPYC), summing to 62 s.", "BoltzTraP2, band interpolation and Boltzmann transport (12 atoms, 7 bands, 6,072 irreducible k-points): 1.9 min on 32 vCPUs (AMD EPYC).", "Together these used 2.8 vCPU-hours."]}}